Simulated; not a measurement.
{"formula": "Ba3H5Br", "space_group": "Cmcm", "property": "band gap", "method": {"name": "HSE06, without phonons or spin–orbit coupling, but for the values that name the coupling", "program": "dft", "known_error": "In our tests on 150 semiconductors to which it gave 1 to 4 eV, HSE06 missed the measured gap by 0.3 eV on average, and was up to about 1 eV too narrow in ionic ones."}, "notes": ["HSE06's band edges were sought on its k-mesh, at points where the ground state's bands lie at or near their edges, and where its own levels pointed to a narrower gap. So a place that symmetry doesn't fix is usually taken from those bands, and is only rough.", "Coordinates of k are in the reciprocal axes of the conventional cell."], "structure": {"cell": {"a": 4.29, "b": 14.1, "c": 12.536}, "sites": [["Ba", "4c", 0, 0.0958, 0.25], ["Ba", "8f", 0, 0.377, 0.0434], ["H", "4a", 0, 0, 0], ["H", "8f", 0, 0.192, 0.0637], ["H", "8f", 0, 0.4569, 0.6434], ["Br", "4c", 0, 0.8244, 0.25]], "relaxed_in": "r²SCAN", "starting_structure": "a calculated one from the Alexandria database"}, "values": {"band_gap_eV": 3.56, "gap_type": "indirect", "valence_top_at": "zone-boundary point k = (0, 1, 0)", "conduction_bottom_at": "near k = (0.31, 0.02, 0.01)", "least_direct_gap_eV": 3.75, "least_direct_gap_at": "Γ", "band_gap_with_spin_orbit_eV": 3.56}, "ground_state": {"method": "r²SCAN", "program": "dft", "energy_above_hull_meV_per_atom": 23, "band_gap_eV": 3.05, "magnetic_order": "none"}, "notes_on_the_results": {"notes": ["Spin–orbit coupling doesn't change the gap in r²SCAN on this structure, and so is taken not to change HSE06's."]}, "run_times": {"this_property": ["HSE06 single point with band energies (18 atoms, 20 k-points, bands at 5 k-points): 15 s on 16 vCPUs (Intel Xeon).", "r²SCAN+SOC single point with band energies (18 atoms, 24 k-points, with a search for the band edges over many further k-points): 44 s on 16 vCPUs (Intel Xeon).", "Together these used 16 vCPU-minutes.", "Of these, the runs added for a study of the band edges with spin–orbit coupling (methods run: r²SCAN+SOC) used 12 vCPU-minutes.", "A calculation may also rest on runs that weren't added for it."]}}